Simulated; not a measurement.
{"formula": "Sc3CrB7", "space_group": "Cmcm", "property": "magnetic moments under pressure", "method": {"name": "r²SCAN, from cells of slightly less and more volume with the shape and atoms relaxed, at 0 K", "program": "dft", "known_error": "In our tests of r²SCAN on three strongly magnetic metals, the net moment's fall with pressure was within 12% of the measured one in two of them, but three times too small in YFe₂, and in 29 crystals whose d ln m/d ln V was 1 or more, another meta-GGA found no magnetic order in half, and typically differed by a factor of two in the rest."}, "notes": ["The remaining notes are on the crystal's structure and ground state.", "r²SCAN puts the magnetic metals Cr, Fe and Co too low in energy beside many of their compounds, so one that has been made can seem unstable, most of all where that element is among its competing phases.", "r²SCAN can give a metal moments that are too large, or that the real one lacks, and can choose the wrong order."], "values": {"log_moment_slope_with_log_volume": 1.9, "hydrostatic_bulk_modulus_GPa": 191}, "structure": {"cell": {"a": 3.275, "b": 14.91, "c": 8.987}, "sites": [["Sc", "4c", 0, 0.2438, 0.25], ["Sc", "8f", 0, 0.1063, 0.5566], ["Cr", "4c", 0, 0.0509, 0.25], ["B", "4c", 0, 0.4479, 0.25], ["B", "8f", 0, 0.2721, 0.5331], ["B", "8f", 0, 0.368, 0.6501], ["B", "8f", 0, 0.4825, 0.5939]], "relaxed_in": "r²SCAN", "starting_structure": "a calculated one from the Alexandria database"}, "ground_state": {"method": "r²SCAN", "program": "dft", "energy_above_hull_meV_per_atom": 4, "magnetic_order": "antiferromagnetic"}, "notes_on_the_results": {"notes": ["With 2% less and more volume (steps of 0.02 in ln V), and the shape and atoms relaxed, in the same magnetic order, the pressure changes by +3.97 and −3.67 GPa, which is a bulk modulus of 191 GPa. Each 1% of volume changes a by 0.34%, b by 0.37% and c by 0.29%.", "The integral of the spin density's size, which is 0.19 μB per atom, changes by −3.80% when squeezed and by +3.79% when stretched, so d ln m/d ln V is 1.90."]}, "run_times": {"this_property": ["r²SCAN relaxation in a fixed cell, 6 runs (44 atoms, 240 k-points, spin-polarised): from 56 s (2 steps) to 2.2 min (5 steps) on 16 vCPUs (AMD EPYC), summing to 9.1 min."]}}